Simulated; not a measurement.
{"formula": "CaZnSbF", "space_group": "P4/nmm", "property": "Seebeck coefficient against doping and temperature", "of": {"carriers": "electrons"}, "method": {"name": "Boltzmann equation at a constant relaxation time, on HSE06's bands with spin–orbit coupling, as our own script fitted them to its levels and r²SCAN's", "program": "The DFT code and BoltzTraP2 26.3.1", "known_error": "In our tests on 16 doped crystals with gaps under 1 eV in r²SCAN, it missed 66 measured coefficients by 20 μV/K in the median, and nine in ten by under 70. Our checks add no k-points between the lines that a note describes, so a value can occasionally be off by several times what they show, above all where many bands cross near an edge, as in a supercell."}, "notes": ["Each mass is that of one parabolic band with as many electrons and the same conductivity or Seebeck coefficient. Those are of the electrons alone, and count the undoped crystal's own among them.", "While one sign of carrier conducts, the coefficient depends on how the relaxation time changes with energy, and not on its length. The second set of values has scattering in proportion to the density of states, which in doped crystals missed measurements by more, nearly always falling short, and sometimes had the wrong sign.", "Doping only moves the Fermi level in the static crystal's bands, which is crude at 10²¹ per cm³. Phonon drag and polarons are left out, and whether the crystal can be so doped or so heated isn't calculated.", "The remaining notes are on the crystal's structure and ground state.", "With spin–orbit coupling a gap in r²SCAN is usually too narrow, so it needn't be nearer the real one than the gap without."], "caution": "Some of these results are doubtful; see the notes after them.", "values": {"net_doping_per_cm3": [1e+18, 1e+19, 1e+20, 1e+21], "seebeck_coefficient_microvolt_per_K": {"300 K": [-370, -184, -45, null], "600 K": [-454, -260, -87, null], "900 K": [-354, -305, -128, null]}, "seebeck_coefficient_with_scattering_by_density_of_states_microvolt_per_K": {"300 K": [-317, -138, -34, null], "600 K": [-412, -221, -63, null], "900 K": [-418, -266, -87, null]}, "seebeck_coefficient_by_axis_microvolt_per_K": {"a": {"300 K": [-371, -185, -45, null], "600 K": [-455, -261, -87, null], "900 K": [-354, -305, -128, null]}, "c": {"300 K": [-327, -135, null, null], "600 K": [-393, -197, null, null], "900 K": [null, null, null, null]}}, "conductivity_over_relaxation_time_1e18_per_ohm_m_s": {"300 K": [0.14, 1.4, 12, null], "600 K": [0.13, 1.3, 11, null], "900 K": [0.16, 1.2, 10, null]}, "conductivity_over_relaxation_time_by_axis_1e18_per_ohm_m_s": {"a": {"300 K": [0.2, 2.0, 17, null], "600 K": [0.19, 1.9, 16, null], "900 K": [0.24, 1.7, 15, null]}, "c": {"300 K": [0.0077, 0.066, null, null], "600 K": [0.0047, 0.042, null, null], "900 K": [null, null, null, null]}}, "undoped_seebeck_coefficient_microvolt_per_K": {"600 K": -192, "900 K": -99}, "undoped_seebeck_coefficient_with_scattering_by_density_of_states_microvolt_per_K": {"600 K": -556, "900 K": -404}, "undoped_seebeck_coefficient_by_axis_microvolt_per_K": {"a": {"600 K": -188, "900 K": -97}, "c": {"600 K": null, "900 K": null}}, "undoped_conductivity_over_relaxation_time_1e18_per_ohm_m_s": {"600 K": 0.0047, "900 K": 0.1}, "undoped_conductivity_over_relaxation_time_by_axis_1e18_per_ohm_m_s": {"a": {"600 K": 0.007, "900 K": 0.15}, "c": {"600 K": null, "900 K": null}}, "undoped_carriers_of_each_sign_per_cm3": {"600 K": 2.4e+16, "900 K": 5.7e+17}, "fermi_level_above_the_conduction_band_bottom_eV": {"300 K": [-0.04, 0.03, 0.19, null], "600 K": [-0.15, -0.02, 0.18, null], "900 K": [-0.25, -0.08, 0.16, null]}, "conductivity_mass_in_electron_masses": {"300 K": [0.2, 0.21, 0.24, null], "600 K": [0.22, 0.22, 0.26, null], "900 K": [0.24, 0.24, 0.27, null]}, "seebeck_mass_in_electron_masses": {"300 K": [0.38, 0.39, 0.33, null], "600 K": [0.37, 0.37, 0.33, null], "900 K": [0.36, 0.36, 0.35, null]}, "highest_power_factor_over_relaxation_time_1e10_W_per_m_K2_s": {"300 K": 4.9, "600 K": 13, "900 K": 34}, "doping_at_that_power_factor_per_cm3": {"300 K": 2e+19, "600 K": 5e+20, "900 K": 7e+20}, "seebeck_coefficient_at_that_power_factor_microvolt_per_K": {"300 K": -139, "600 K": -59, "900 K": -91}, "with_a_coefficient_of_at_least_100_microvolt_per_K": {"highest_power_factor_over_relaxation_time_1e10_W_per_m_K2_s": {"600 K": 11, "900 K": 17}, "doping_at_that_power_factor_per_cm3": {"600 K": 3e+19, "900 K": 7e+19}, "seebeck_coefficient_at_that_power_factor_microvolt_per_K": {"600 K": -162, "900 K": -157}}, "gap_of_these_bands_eV": 0.76}, "structure": {"origin_choice": 2, "cell": {"a": 4.162, "c": 9.204}, "sites": [["Ca", "2c", 0.25, 0.25, 0.3717], ["Zn", "2a", 0.75, 0.25, 0], ["Sb", "2c", 0.25, 0.25, 0.812], ["F", "2b", 0.75, 0.25, 0.5]], "relaxed_in": "r²SCAN", "starting_structure": "a calculated one from the Alexandria database"}, "ground_state": {"method": "r²SCAN", "program": "dft", "energy_above_hull_meV_per_atom": 44, "magnetic_order": "none"}, "notes_on_the_results": {"notes": ["The bands are r²SCAN's, corrected by a fit to HSE06's own levels at 44 k-points. Near the edges the fit misses a point that is left out of it by about 2 meV, on average.", "The bands have a gap of 0.76 eV, against a gap of 0.37 eV in r²SCAN with spin–orbit coupling. HSE06 was made self-consistent on a thin k-mesh, which can widen a narrow gap by about 0.05 eV.", "Within 0.3 eV of their bottom, the conduction bands have minima at Γ (one valley).", "The sums count the calculated bands' states within 1.2 eV of the band edges, with BoltzTraP2's limit on the Fermi function's argument (fd._FD_XMAX) set to 60. For the second set, our script finds the mean squared velocity at each energy in bins of 0.005 meV, on up to eight randomly shifted k-meshes.", "BoltzTraP2 interpolated the bands from 817 k-points that symmetry leaves distinct, and misses further points near the edges by about 1 meV. The crystal's lattice planes lie up to 9.2 Å apart, so each k-point near a band edge was put on a line of 16 across the zone, at right angles to those planes. As a check, the sums were repeated with lines of half as many, and with a Fourier series that is smoother from one line to the next, each time with other random shifts. That changes the given tables of Seebeck coefficients and conductivities by 1% or less, with a coefficient's size taken as at least 86 μV/K and at most 500. The values along an axis are null wherever it conducts under 2% as well as the best, since the fit's errors of a few meV can exceed the bands' own dispersion along it.", "The undoped crystal's own electrons and holes change the coefficient by 10 μV/K or more up to 10¹⁸ per cm³ at 900 K, and the second set's often at heavier doping and lower temperature too. Those values hang on the gap, and on giving electrons and holes the same relaxation time.", "The undoped values hang on the gap, and the coefficient above all on the assumption that electrons and holes have the same relaxation time. At 600 K they hold only for a perfect crystal, since a real one's defects can outnumber so few carriers. At 300 K so few carriers cross the gap that they aren't given.", "A Seebeck coefficient is also null where the Fermi level would lie over 0.5 eV beyond the gap, which wasn't calculated.", "The values without an axis are for grains of all orientations side by side. It can conduct under 5% as well along c as it does at best, so the coefficient there is of little use, and a few carriers of the other sign can set it.", "The highest power factor is sought among the dopings of 10¹⁷ to 10²¹ per cm³ that give the coefficient the carriers' own sign, and leave the Fermi level within 0.5 eV of the gap. At 600 and 900 K it is still rising at one of those limits. At 600 and 900 K its coefficient is under 100 μV/K in size, so the carriers' own conduction of heat would leave a poor thermoelectric.", "The remaining notes are on the crystal's structure and ground state.", "Without spin–orbit coupling, a narrow gap in r²SCAN of a compound of Sb, Te, Hg or Tl can be too wide as well as too narrow."]}, "run_times": {"this_property": ["r²SCAN+SOC single point with band energies, 5 runs (8 atoms, 128 k-points): from 16 s (bands at 98 k-points) to 25 s (bands at 117 k-points) on 16 vCPUs (Intel Xeon), summing to 1.7 min.", "r²SCAN+SOC single point with band energies (8 atoms, 128 k-points, bands at 10 k-points): 23 s on 4 vCPUs (Intel Xeon).", "Gaussian-process model of a hybrid's correction to the bands, 3 runs: 1 s each on 4 vCPUs (AMD EPYC), summing to 3 s.", "HSE06+SOC single point with band energies, 2 runs (8 atoms, 32 k-points, light settings): 63 s (bands at 15 k-points) and 1.8 min (bands at 19 k-points) on 16 vCPUs (Intel Xeon).", "r²SCAN+SOC single point with band energies, 3 runs (8 atoms, 128 k-points, bands at 146 k-points): 17 to 21 s each on 16 vCPUs (Intel Xeon), summing to 59 s.", "BoltzTraP2, band interpolation and Boltzmann transport, 3 runs (8 atoms, 6 bands): from 20 s to 38 s (both of those: 817 irreducible k-points) on 4 vCPUs (AMD EPYC), summing to 90 s.", "BoltzTraP2, band interpolation and search for valleys (8 atoms, 6 bands, 385 irreducible k-points): 13 s on 4 vCPUs (AMD EPYC).", "Together these used 97 vCPU-minutes."]}}